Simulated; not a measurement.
{"material": "amorphous Si₆₇La₁₉Al₁₄ oxide", "nominal_atomic_percent": {"Al": 4.94, "La": 6.7, "O": 64.73, "Si": 23.63}, "how_its_cells_were_made": "The learned potential PET-MAD-S 1.6 cooled 6 melts of about 102 atoms (starting temperature 3900 to 4100 K) at 86 to 91 K/ps, with its pressure corrected to DFT's, to 45% of their starting temperature, and then to 300 K in a few ps. VASP, in r²SCAN+rVV10 without spin, then relaxed each glass's atoms and volume at 0 K. Springs kept the hot anions from pairing. So fast a quench leaves more disorder than a real glass has, and the composition may really crystallise or unmix.", "cell": "Number 6 of 6. One cell's values scatter about the glass's.", "atoms_in_the_cell": {"Al": 5, "La": 7, "O": 66, "Si": 24}, "structure": {"method": "A learned potential's quench, last relaxed in r²SCAN+rVV10 by our DFT code.", "cubic_cell_side_angstrom": 11.397, "positions_angstrom": {"Al": [[0.11, 1.41, 5.97], [1.31, 6.47, 9.14], [2.74, 1.88, 7.31], [3.54, 2.48, 4.21], [6.38, 8.92, 7.03]], "La": [[11.03, 7.22, 4.1], [4.71, 6.72, 9.11], [5.61, 9.52, 0.51], [9.32, 9.74, 6.04], [5.77, 2.64, 6.98], [4.47, 4.03, 1.22], [4.29, 7.91, 3.55]], "O": [[9.01, 7.35, 9.03], [1.83, 3.07, 10.1], [4.02, 10.09, 2.09], [10.66, 10.75, 0.46], [7.15, 5.05, 3.02], [6.9, 9.58, 5.48], [2.46, 7.8, 8.91], [3.7, 2.85, 8.42], [0.14, 9.17, 5.26], [2.38, 9.85, 3.96], [3.17, 1.03, 3.33], [4.76, 9.32, 7.45], [10.92, 4.96, 1.08], [3.23, 4.07, 3.45], [10.9, 2.87, 5.39], [6.59, 8.1, 10.0], [8.4, 9.78, 1.53], [5.18, 5.06, 7.34], [11.16, 0.17, 9.47], [1.65, 0.57, 11.24], [7.86, 2.83, 4.15], [8.7, 9.68, 10.38], [9.47, 5.07, 7.57], [3.8, 8.5, 10.89], [0.09, 2.44, 0.45], [5.77, 0.3, 0.01], [3.04, 10.34, 9.11], [7.8, 2.97, 7.77], [8.6, 4.43, 9.85], [6.54, 2.08, 1.88], [6.42, 8.84, 2.81], [2.94, 2.62, 5.79], [0.99, 1.68, 7.57], [2.84, 2.61, 1.02], [0.2, 7.29, 1.95], [1.03, 6.4, 10.84], [10.28, 0.59, 7.01], [9.5, 4.87, 4.3], [6.96, 0.32, 3.75], [5.32, 6.45, 1.76], [9.05, 8.62, 3.82], [2.31, 6.65, 4.0], [5.22, 6.6, 5.03], [8.05, 7.18, 1.77], [9.58, 7.49, 6.41], [5.33, 2.49, 4.21], [2.04, 5.41, 1.68], [8.36, 0.64, 0.31], [6.48, 7.19, 7.22], [0.62, 4.79, 3.93], [6.85, 2.69, 10.87], [7.16, 4.93, 5.66], [3.8, 0.51, 7.24], [10.56, 2.93, 2.78], [0.0, 6.72, 8.11], [4.16, 4.6, 10.4], [8.96, 3.33, 0.82], [7.0, 5.09, 0.44], [10.22, 2.67, 8.76], [4.69, 10.61, 4.56], [2.43, 5.21, 8.64], [2.29, 9.87, 6.6], [6.4, 0.59, 6.25], [1.17, 9.48, 10.6], [7.77, 9.43, 7.99], [0.93, 0.25, 5.07]], "Si": [[2.6, 9.03, 9.96], [0.68, 6.12, 0.97], [9.85, 6.66, 7.78], [7.9, 4.45, 4.31], [10.75, 3.79, 4.12], [9.01, 3.76, 8.41], [3.55, 10.89, 3.38], [2.11, 5.22, 3.33], [6.2, 11.0, 5.03], [9.07, 10.56, 0.3], [10.51, 3.43, 1.24], [8.01, 8.58, 9.39], [1.43, 10.14, 5.25], [3.52, 10.36, 7.56], [6.67, 1.91, 3.5], [1.65, 2.18, 0.06], [6.89, 6.06, 1.77], [5.99, 5.95, 6.26], [10.93, 1.28, 8.35], [3.02, 3.93, 9.41], [0.49, 10.94, 10.81], [8.0, 8.62, 2.61], [7.9, 3.9, 11.17], [6.89, 1.33, 0.41]]}}, "density": {"method": "The volume that VASP's r²SCAN+rVV10 gave after the learned potential's quench.", "known_error": "It was 4% from the measured density (root mean square) in 45 oxide glasses and dense films.", "g_per_cm3": 3.18}, "thermal_conductivity": {"method": "Calculated by the harmonic theory of Allen and Feldman, in r²SCAN+rVV10 without spin, by our plane-wave PAW DFT code. That relaxed the cell's atoms again at its volume, to 0.003 eV/Å, and found its force constants by perturbation theory, at 500 eV and Γ. They were interpolated to 4×4×4 wavevectors, with the long-ranged forces of the Born charges. A mode's diffusivity sums its couplings to the others by the heat flux, and we gave that sum's delta function a Gaussian's standard deviation of 1.3 meV, which is four spacings of the lower half of the modes. The modes have Bose–Einstein statistics, and the structure is frozen at every temperature. Anharmonicity, the long free paths of sound waves, any electrons' heat and a film's interfaces are left out.", "known_error": "It usually reads low, and it failed its check on films. For about 55 bulk oxide glasses at room temperature, it gave a median 0.8 of the measured value, and 0.65 to 1.1 for eight in ten. About a quarter of those were measured as diffusivities, which we multiplied by our own heat capacities. For 19 oxide and nitride films the median was 0.8 too, but that range was 0.5 to 1.6, and it predicted the changes between one laboratory's films no better than assuming none. In–Zn and In–Ga–Zn oxides read 0.45 to 0.75, and no oxide of Hf or Zr could be checked. Other temperatures are nearly unchecked, and the cold values can be much lower still, as Si₃N₄'s was at 100 K.", "at_300_k_w_per_m_k": 0.726, "along_x_y_and_z_at_300_k_w_per_m_k": [0.698, 0.786, 0.692], "by_temperature_w_per_m_k": {"100 K": 0.386, "150 K": 0.517, "200 K": 0.608, "250 K": 0.675, "300 K": 0.726, "400 K": 0.796, "500 K": 0.84, "600 K": 0.87}}, "dielectric_response": {"method": "Perturbation theory in r²SCAN+rVV10 by our DFT code, on a shifted 2×2×2 mesh, with the ions' part from the harmonic modes at Γ. One soft mode can dominate that part in a cell.", "known_error": "These weren't themselves checked against measurements. In 356 oxide cells both constants were a median 2% above those of a method in VASP, whose static constant erred by about 25% against measured oxides. That one was 1.6 to 1.8 times too high for five of nine films with much La or Zr, and only 0.4 to 0.6 of the four highest measured constants, those of Nb₂O₅, SrTa₂O₆, LaLuO₃ and a bismuth borate.", "electronic_dielectric_constant": 2.58, "static_dielectric_constant": 7.93, "mean_born_charges_e": {"Al": 2.66, "La": 3.85, "O": -1.79, "Si": 3.25}}, "run_times": ["r²SCAN+rVV10 relaxation, perturbation theory with a field and Allen–Feldman sums in our DFT code (102 atoms): 560 s on 16 vCPUs (AMD EPYC)."]}